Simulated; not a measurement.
{"title": "First ligand exchange, on hydroxylated α-Al₂O₃(0001), with 15.3 bridging OH per nm²: Pt(acac)₂ binds at O–H and loses acac as Hacac", "sort": "first ligand exchange", "process": "Steps of this sort occur in a precursor's half-cycle of atomic layer deposition. These molecules and this surface are one of many combinations that were calculated for comparison, and need not be a working process.", "equation": "O–H* + Pt(acac)₂ → O–Pt(acac)* + Hacac", "notation": "A star marks what is bound to the surface. acac is acetylacetonato.", "surface": "hydroxylated α-Al₂O₃(0001), with 15.3 bridging OH per nm²", "molecules": ["Pt(acac)₂, bis(acetylacetonato)platinum", "Hacac, acetylacetone (enol)"], "series": [{"series": "on several surfaces: Pt(acac)₂ binds at X–H and loses acac as Hacac", "what_changes": "the surface", "here": "hydroxylated α-Al₂O₃(0001), with 15.3 bridging OH per nm²"}, {"series": "on hydroxylated α-Al₂O₃(0001), with 15.3 bridging OH per nm²: M(acac)₂ binds at O–H and loses acac as Hacac", "what_changes": "the central atom M", "here": "Pt"}], "method": {"slab": "The slab was cut from the bulk crystal, with 4 Al–O₃–Al layers, of which the lowest is held. Each outer Al was replaced by three H. Its back is bare and relaxed. The cell has r²SCAN+rVV10's own lattice constants. For this record DFT relaxed all but the 35 held atoms of the slab's 154 (Al₄₉H₂₁O₈₄), in a periodic cell of 12.58 by 12.58 Å at 120° (1.37 nm²) that is 27.5 Å high. Any DFT that went into making the slab beforehand, as for its lattice constants, was done in our DFT code, another plane-wave PAW code.", "dft": "Plane-wave PAW DFT in VASP 6.6.1, with a cutoff of 500 eV, the Γ point alone, Gaussian smearing of 0.01 eV and a dipole correction. Each gas is one molecule in a box, at the same cutoff. The PAW datasets are VASP's Al, C_GW_new, H_GW, O_GW_new and Pt_sv_GW, whose projectors are applied in real space on slabs. Structures were converged on r²SCAN+rVV10's own forces, to 0.03 eV/Å unless a doubt says otherwise, by our optimiser, in which a learned potential only chooses the next point. Each energy is then a single point from a fresh start, with its total moment held at a whole number. Where a closed shell on a slab had orbitals that polarise easily, or a narrow gap, a start with opposed moments was tried too, and a triplet if that won, if the gap was narrow or, in r²SCAN+rVV10, if one atom had filled and empty levels close together. A molecule with a small gap was tried at other total moments. Other methods began from r²SCAN+rVV10's moments, and on a slab kept an open shell's total. The lowest state is given, and that search can miss a lower one. The values in HSE06-D3(BJ), rev-vdW-DF2 and RPBE are such single points on r²SCAN+rVV10's structures, and not those methods' own minima or saddles. RPBE has no dispersion term, so can put a state that dispersion binds, as it does a large adsorbed molecule, far too high. Short launches in RPBE start each run, seed its spins, and print the charges of r²SCAN+rVV10's orbitals, which they then hold still. Their energies and forces, of which VASP can warn, aren't used.", "search": "Paths were searched with the potential PET-MAD (PET-MAD-S 1.6, learned from r²SCAN without spin), with D3(BJ) added. From 28 choices of reacting atoms it relaxed 217 poses with the bonds half made, tried to climb from 32 of them to saddles, and drove the bonds from 20 other starts, and found 29 paths, repeats included. The choices were of these sorts: at an OH bonded to two Al, with that group's own hydrogen; at an OH bonded to two Al, with the proton of a neighbour, an OH bonded to two Al; at an OH bonded to two Al, with that group's own hydrogen, from a start that also touches an OH bonded to two Al. A second learned potential made 185 further searches for saddles and relaxed 200 poses of the adsorbed gas. The path that is given began as the second potential's proposal. 9 of the lowest paths were then tried in DFT. Each saddle has a negative curvature in DFT, and was followed down on both sides. A lower path, or another reaction altogether, may exist. Any barrier between the gas and the path's start wasn't searched for in DFT.", "zero_point_terms": "They are harmonic, from the vibrations of 14 atoms at and around the reacting bonds, with all the others held. Each is for r²SCAN+rVV10's own states, and needn't suit a method whose value is between others. None is given for a value whose free molecule isn't wholly among those atoms. DFT's are from central differences of 0.03 Å, which soften the turning of an X–H, so that a free H₂'s or HF's reads up to about 200i cm⁻¹. "}, "known_errors": ["This sort of step missed our check against measurements. Against 4 measured apparent activation energies, of silanes with silica's OH and of water with Al–CH₃, with zero-point terms added, r²SCAN+rVV10 was off by 0.27 eV on average (31% of their mean size), and too low in 2. On the same structures the error was 0.26 eV (30%) in HSE06-D3(BJ), 0.28 eV (33%) in rev-vdW-DF2, 0.48 eV (56%) in RPBE. Of 5 differences over 0.3 eV between those cases, r²SCAN+rVV10 had the right sign in 3, and was off by 0.45 eV (55%) on average. One reference was measured in supercritical CO₂, and one is our slope through two measured rates. No barrier of a metal precursor, or on a nitride, was checked. As a rough test of energies, one molecule's ligand exchanges in r²SCAN+rVV10 released this share of a whole cycle's measured heat, which includes the film's condensation: 72% for Al₂O₃. These checks, and any counts of repeated searches, are from calculations in our DFT code, another code. On our DFT code's structures for 81 cases, VASP's barriers and energies differed from that code's by a mean 0.016 eV in r²SCAN+rVV10 (1.4% of their mean size), by 0.009 eV or less in HSE06-D3(BJ) and RPBE (under 1%), and by 0.031 eV in rev-vdW-DF2 (3%). In the 38 quickest of 64 cases that were repeated whole, r²SCAN+rVV10's values differed by a median 0.013 eV (1%). But three of those searches ended with another path or site, and had values up to fourfold, or 1.5 eV, apart.", "In 97 random steps of this kind, searched with one potential, a second search with twice the tries found a path more than 0.1 eV lower, or one with no barrier, in 16, where barriers averaged 0.9 eV. Three slower ones hadn't ended, and neither search can find a mechanism that wasn't among its routes.", "In our DFT code, a finer k-mesh moved barriers and reaction energies by under 0.01 eV on average (under 1%), and by 0.17 eV at most.", "Energies are electronic ones, extrapolated to no smearing, with no zero-point, thermal or entropy terms and no spin–orbit coupling. They hold for this slab and coverage, and the slab's size wasn't varied for this case."], "reacting_bonds": {"site_and_mechanism": "at an OH bonded to two Al, with the proton of a neighbour, an OH bonded to two Al", "bonds_to_form": ["H151–O172", "Pt155–O114"], "bonds_to_break": ["O128–H151"], "pairs_that_the_search_drew_together": ["H135–O128"], "bonds_free_to_break_or_stay": ["Pt155–O172", "Pt155–O176", "O114–H135"]}, "outcome": "Three saddles were found on the path.", "values": [{"quantity": "barrier", "definition": "The energy of saddle 2 less that of the adsorbed complex. It's the path's largest rise from a minimum to a later saddle. The path itself starts 0.12 eV above the latter, and no barrier between those two was calculated.", "eV": {"r²SCAN+rVV10": 2.19, "HSE06-D3(BJ)": 2.12, "rev-vdW-DF2": 2.09, "RPBE": 1.81}, "agreement": "The slab's 3 methods with dispersion span 0.10 eV, or 5% of r²SCAN+rVV10's value.", "zero_point_term_to_add_eV": {"r²SCAN+rVV10": -0.12}}, {"quantity": "saddle's energy from the gas", "definition": "The energy of saddle 2 less that of the reactants apart. It's negative where the saddle lies below the gas's level.", "eV": {"r²SCAN+rVV10": 0.61, "HSE06-D3(BJ)": 0.42, "rev-vdW-DF2": 0.72, "RPBE": 2.56}, "agreement": "The slab's 3 methods with dispersion agree on the sign, and span 0.30 eV, or 49% of r²SCAN+rVV10's value. RPBE, without dispersion, has the same sign as r²SCAN+rVV10."}, {"quantity": "reverse barrier, out of an earlier well", "definition": "The energy of saddle 2 less that of intermediate 2. It's the largest such rise on the way back from the path's end. Intermediate 2 comes before the step's own change is complete, and from the path's end back to it the largest rise is only 0.36 eV in r²SCAN+rVV10.", "eV": {"r²SCAN+rVV10": 0.78, "HSE06-D3(BJ)": 0.74, "rev-vdW-DF2": 0.78, "RPBE": 0.71}, "agreement": "The slab's 3 methods with dispersion span 0.04 eV, or 5% of r²SCAN+rVV10's value.", "zero_point_term_to_add_eV": {"r²SCAN+rVV10": -0.08}}, {"quantity": "largest rise", "definition": "Each method's own largest rise from one state to a later one, between the reactants and the products, among the states that it calculated. In r²SCAN+rVV10 it's from the adsorbed complex to saddle 2.", "eV": {"r²SCAN+rVV10": 2.19, "HSE06-D3(BJ)": 2.12, "rev-vdW-DF2": 2.09, "RPBE": 2.56}, "agreement": "The slab's 3 methods with dispersion span 0.10 eV, or 5% of r²SCAN+rVV10's value.", "zero_point_term_to_add_eV": {"r²SCAN+rVV10": -0.12}}, {"quantity": "adsorption energy", "definition": "The energy of the adsorbed complex less that of the reactants apart. It's negative where the gas binds, before it reacts. Only places near the reacting sites were searched.", "eV": {"r²SCAN+rVV10": -1.58, "HSE06-D3(BJ)": -1.7, "rev-vdW-DF2": -1.37, "RPBE": 0.76}, "agreement": "The slab's 3 methods with dispersion agree on the sign, and span 0.33 eV, or 21% of r²SCAN+rVV10's value. RPBE, without dispersion, has the opposite sign to r²SCAN+rVV10."}, {"quantity": "reaction energy", "definition": "The energy of the products apart less that of the reactants apart. It's negative where the step releases energy. The surface after was relaxed from this path's end, and may not be in its lowest form.", "eV": {"r²SCAN+rVV10": 0.38, "HSE06-D3(BJ)": 0.17, "rev-vdW-DF2": 0.37, "RPBE": 0.86}, "agreement": "The slab's 3 methods with dispersion agree on the sign, and span 0.21 eV, or 55% of r²SCAN+rVV10's value. RPBE, without dispersion, has the same sign as r²SCAN+rVV10."}, {"quantity": "reaction energy before anything leaves", "definition": "The energy of the path's end less that of the reactants apart.", "eV": {"r²SCAN+rVV10": 0.03, "HSE06-D3(BJ)": -0.05, "rev-vdW-DF2": 0.19, "RPBE": 2.17}, "agreement": "The slab's 3 methods with dispersion disagree on the sign, and span 0.24 eV."}, {"quantity": "desorption energy of what leaves", "definition": "The energy of the products apart less that of the path's end. It includes the surface's relaxation afterwards, and no barrier to it was searched for.", "eV": {"r²SCAN+rVV10": 0.36, "HSE06-D3(BJ)": 0.22, "rev-vdW-DF2": 0.18, "RPBE": -1.3}, "agreement": "The slab's 3 methods with dispersion agree on the sign, and span 0.18 eV, or 50% of r²SCAN+rVV10's value. RPBE, without dispersion, has the opposite sign to r²SCAN+rVV10."}], "rate_constants": {"about": "log₁₀ of rates in s⁻¹ over one saddle at one site, by harmonic transition-state theory. Each takes its method's energies, and r²SCAN+rVV10's quantum vibrations of the atoms that the zero-point terms cover, with those under 50 cm⁻¹ raised to that. The spread is that of the methods with dispersion. It isn't the whole error, since tunnelling, other paths, anharmonic motion and the other atoms' entropy are left out. None is given where a barrier is too low for the theory, or from a molecule that the method binds by under 3kT. They haven't been checked against measurements, and aren't rates of growth or etching.", "tables": [{"of": "From the adsorbed complex over saddle 2. The molecule can desorb instead, so this doesn't rank gases by how readily they react.", "rates": [{"celsius": 100, "log10_per_second": {"r²SCAN+rVV10": -15.0, "HSE06-D3(BJ)": -14.1, "rev-vdW-DF2": -13.7, "RPBE": null}, "spread_in_decades": 1.3}, {"celsius": 200, "log10_per_second": {"r²SCAN+rVV10": -9.0, "HSE06-D3(BJ)": -8.3, "rev-vdW-DF2": -8.0, "RPBE": null}, "spread_in_decades": 1.0}, {"celsius": 300, "log10_per_second": {"r²SCAN+rVV10": -5.2, "HSE06-D3(BJ)": -4.5, "rev-vdW-DF2": -4.3, "RPBE": null}, "spread_in_decades": 0.9}, {"celsius": 400, "log10_per_second": {"r²SCAN+rVV10": -2.4, "HSE06-D3(BJ)": -1.9, "rev-vdW-DF2": -1.7, "RPBE": null}, "spread_in_decades": 0.7}]}, {"of": "Backwards from intermediate 2 over saddle 2.", "rates": [{"celsius": 100, "log10_per_second": {"r²SCAN+rVV10": 3.5, "HSE06-D3(BJ)": 4.0, "rev-vdW-DF2": 3.5, "RPBE": null}, "spread_in_decades": 0.5}, {"celsius": 200, "log10_per_second": {"r²SCAN+rVV10": 5.6, "HSE06-D3(BJ)": 5.9, "rev-vdW-DF2": 5.5, "RPBE": null}, "spread_in_decades": 0.4}, {"celsius": 300, "log10_per_second": {"r²SCAN+rVV10": 6.9, "HSE06-D3(BJ)": 7.2, "rev-vdW-DF2": 6.9, "RPBE": null}, "spread_in_decades": 0.3}, {"celsius": 400, "log10_per_second": {"r²SCAN+rVV10": 7.9, "HSE06-D3(BJ)": 8.1, "rev-vdW-DF2": 7.9, "RPBE": null}, "spread_in_decades": 0.2}]}]}, "notes": ["A separate search over sites and conformers found no product of this equation alone that lies more than 0.05 eV below this path's.", "HSE06-D3(BJ)'s exact exchange is on VASP's coarser grid (PRECFOCK = Fast). "], "states": {"about": "All of these are r²SCAN+rVV10's, unless a key names another method. An atom's number is its place in the cell, and a bonded neighbour is any atom within about 1.3 times the sum of the covalent radii, which at a saddle can be a mere contact. Energies count from the surface before the step, with any arriving gas far away. An imaginary wavenumber is from DFT's curvature along a direction that the optimiser's model gave, so its size is roughly a lower limit. Stiff vibrations are the harmonic ones above 1300 cm⁻¹, of the atoms around the reacting bonds alone. A slab's gap and edges are those of the whole thin slab at its k-points, surface states and underside included, so they aren't the material's own. Where a molecule has no bound empty level, its LUMO is a state of its box. The dipole is the whole cell's, and is positive where its positive end is on top. Bader's charges are from VASP's smooth valence density, in basins that critic2 found, and in tests lay up to 0.23 e from those of our DFT code (about 6% of Si's, and 10% of H's). Bader's charges are left out where their basins were doubtful, and on a slab with covalent bonds between like atoms, where their signs can mislead. Hirshfeld's are on another scale, and are usually several times smaller. ", "in_order": [{"state": "the surface before the step", "is": "a minimum", "lengths_Å": {"O128–H151": 0.97, "H135–O128": 2.26, "O114–H135": 0.96}, "stiff_vibrations_per_cm": [3584, 3805], "bonded_neighbours_Å": {"O114": "H135 0.96, Al110 1.83, Al100 1.94", "O128": "H151 0.97, Al109 1.82, Al100 1.92", "H135": "O114 0.96", "H151": "O128 0.97"}, "bader_charges_e": {"O114": -1.45, "O128": -1.52, "H135": 0.61, "H151": 0.68}, "hirshfeld_charges_e": {"O114": -0.26, "O128": -0.3, "H135": 0.15, "H151": 0.12}, "gap_eV": {"r²SCAN+rVV10": 4.96, "HSE06-D3(BJ)": 5.6}, "band_edges_from_the_vacuum_eV": {"r²SCAN+rVV10": {"highest_filled": -5.57, "lowest_empty": -0.6}, "HSE06-D3(BJ)": {"highest_filled": -6.36, "lowest_empty": -0.76}}, "dipole_e_Å": 0.85}, {"state": "the arriving gas", "is": "a molecule of PtC₁₀H₁₄O₄", "lengths_Å": {"Pt155–O172": 1.98, "Pt155–O176": 1.98}, "stiff_vibrations_per_cm": [1432, 1531], "bonded_neighbours_Å": {"Pt155": "O158 1.98, O172 1.98, O176 1.98, O162 1.98", "O172": "C171 1.28, Pt155 1.98", "O176": "C174 1.28, Pt155 1.98"}, "hirshfeld_charges_e": {"O172": -0.21, "O176": -0.21}, "homo_lumo_gap_eV": {"r²SCAN+rVV10": 2.82, "HSE06-D3(BJ)": 3.85}}, {"state": "the adsorbed complex", "is": "a minimum off the path, the lowest that was found with the gas whole, which may lie at another site", "energy_eV": -1.58, "lengths_Å": {"Pt155–O172": 1.98, "Pt155–O176": 1.99, "Pt155–H143": 2.44, "C173–H135": 2.26}, "stiff_vibrations_per_cm": [1424, 1524, 3592, 3728], "bonded_neighbours_Å": {"H135": "O114 0.96", "H143": "O123 0.97", "Pt155": "O172 1.98, O176 1.99, O158 1.99, O162 1.99", "O172": "C171 1.28, Pt155 1.98", "C173": "H180 1.09, C174 1.40, C171 1.40", "O176": "C174 1.28, Pt155 1.99"}, "bader_charges_e": {"H135": 0.64, "H143": 0.62, "Pt155": 0.98, "O172": -1.1, "C173": 0.11, "O176": -1.11, "sum over the atoms from the gas": 0.02}, "hirshfeld_charges_e": {"H135": 0.12, "H143": 0.1, "O172": -0.19, "C173": -0.12, "O176": -0.19}, "gap_eV": {"r²SCAN+rVV10": 2.92, "HSE06-D3(BJ)": 3.95}, "dipole_e_Å": 0.77}, {"state": "the path's start", "is": "a minimum", "energy_eV": -1.46, "lengths_Å": {"H151–O172": 2.86, "Pt155–O114": 3.72, "O128–H151": 0.96, "H135–O128": 2.5, "Pt155–O172": 1.99, "Pt155–O176": 1.98, "O114–H135": 0.96}}, {"state": "saddle 1", "is": "a saddle", "energy_eV": 0.3, "lengths_Å": {"H151–O172": 2.87, "Pt155–O114": 2.5, "O128–H151": 0.96, "H135–O128": 2.03, "Pt155–O172": 2.53, "Pt155–O176": 2.0, "O114–H135": 0.97}, "angles_deg": {"O128–H151–O172": 104, "Pt155–O172–H151": 83, "O172–Pt155–O114": 67, "O176–Pt155–O114": 88, "H135–O114–Pt155": 79}, "stiff_vibrations_per_cm": [1399, 1568, 3598, 3763], "bonded_neighbours_Å": {"O114": "H135 0.97, Al110 1.88, Al100 2.09", "O128": "H151 0.96, Al109 1.82, Al100 1.94", "H135": "O114 0.97", "H151": "O128 0.96", "Pt155": "O162 1.96, O158 1.98, O176 2.00", "O172": "C171 1.25", "O176": "C174 1.30, Pt155 2.00"}, "bader_charges_e": {"O114": -1.42, "O128": -1.48, "H135": 0.64, "H151": 0.63, "Pt155": 1.01, "O172": -1.19, "O176": -1.14}, "hirshfeld_charges_e": {"O114": -0.26, "O128": -0.26, "H135": 0.09, "H151": 0.12, "O172": -0.21, "O176": -0.18}, "gap_eV": {"r²SCAN+rVV10": 2.33, "HSE06-D3(BJ)": 3.55}, "dipole_e_Å": 1.09}, {"state": "intermediate 1", "is": "a minimum", "energy_eV": -0.03, "lengths_Å": {"H151–O172": 2.8, "Pt155–O114": 2.11, "O128–H151": 0.96, "H135–O128": 1.91, "Pt155–O172": 2.88, "Pt155–O176": 2.02, "O114–H135": 0.98}, "other_bonds_since_the_reactants": "Al100–O114 parted"}, {"state": "saddle 2", "is": "a saddle", "energy_eV": 0.61, "lengths_Å": {"H151–O172": 3.0, "Pt155–O114": 2.1, "O128–H151": 1.0, "H135–O128": 1.07, "Pt155–O172": 2.88, "Pt155–O176": 2.04, "O114–H135": 1.45}, "angles_deg": {"O128–H151–O172": 86, "Pt155–O172–H151": 57, "O172–Pt155–O114": 85, "O176–Pt155–O114": 93, "H135–O114–Pt155": 93}, "imaginary_wavenumber_per_cm": 386, "stiff_vibrations_per_cm": [1352, 1638, 1673, 2095, 3165], "bonded_neighbours_Å": {"O114": "Al110 1.83, Al100 1.98, Pt155 2.10", "O128": "H151 1.00, H135 1.07, Al109 1.89, Al100 2.26", "H135": "O128 1.07", "H151": "O128 1.00", "Pt155": "O162 1.97, O158 1.98, O176 2.04, O114 2.10", "O172": "C171 1.23", "O176": "C174 1.32, Pt155 2.04"}, "hirshfeld_charges_e": {"O114": -0.32, "O128": -0.17, "H135": 0.1, "H151": 0.11, "O172": -0.22, "O176": -0.19}, "gap_eV": {"r²SCAN+rVV10": 2.61, "HSE06-D3(BJ)": 3.67}, "dipole_e_Å": 1.0}, {"state": "intermediate 2", "is": "a minimum", "energy_eV": -0.16, "lengths_Å": {"H151–O172": 2.59, "Pt155–O114": 2.05, "O128–H151": 1.02, "H135–O128": 1.0, "Pt155–O172": 4.44, "Pt155–O176": 2.01, "O114–H135": 2.97}, "stiff_vibrations_per_cm": [1360, 1607, 1662, 2723, 3089], "bonded_neighbours_Å": {"O114": "Al110 1.81, Al100 1.93, Pt155 2.05", "O128": "H135 1.00, H151 1.02, Al109 1.88, Al100 2.08", "H135": "O128 1.00", "H151": "O128 1.02", "Pt155": "O158 1.98, O162 1.99, O176 2.01, O114 2.05", "O172": "C171 1.24", "O176": "C174 1.31, Pt155 2.01"}, "hirshfeld_charges_e": {"O114": -0.36, "O128": -0.14, "H135": 0.14, "H151": 0.11, "O172": -0.22, "O176": -0.16}, "gap_eV": {"r²SCAN+rVV10": 2.52, "HSE06-D3(BJ)": 3.61}, "dipole_e_Å": 1.19}, {"state": "saddle 3", "is": "a saddle", "energy_eV": 0.38, "lengths_Å": {"H151–O172": 1.15, "Pt155–O114": 2.04, "O128–H151": 1.33, "H135–O128": 0.98, "Pt155–O172": 4.04, "Pt155–O176": 1.98, "O114–H135": 2.8}, "angles_deg": {"O128–H151–O172": 159, "Pt155–O172–H151": 49, "O172–Pt155–O114": 86, "O176–Pt155–O114": 93, "H135–O114–Pt155": 101}, "imaginary_wavenumber_per_cm": 623, "stiff_vibrations_per_cm": [1316, 1467, 1539, 1654, 3420], "bonded_neighbours_Å": {"O114": "Al110 1.82, Al100 1.93, Pt155 2.04", "O128": "H135 0.98, Al109 1.86, Al100 2.07", "H135": "O128 0.98", "H151": "O172 1.15", "Pt155": "O158 1.98, O176 1.98, O162 2.00, O114 2.04", "O172": "H151 1.15, C171 1.29", "O176": "C174 1.27, Pt155 1.98"}, "hirshfeld_charges_e": {"O114": -0.35, "O128": -0.21, "H135": 0.12, "H151": 0.11, "O172": -0.13, "O176": -0.15}, "gap_eV": {"r²SCAN+rVV10": 2.2, "HSE06-D3(BJ)": 3.33}, "dipole_e_Å": 1.46}, {"state": "the path's end", "is": "a minimum", "energy_eV": 0.03, "lengths_Å": {"H151–O172": 0.99, "Pt155–O114": 2.03, "O128–H151": 3.54, "H135–O128": 0.97, "Pt155–O172": 4.43, "Pt155–O176": 2.03, "O114–H135": 2.72}, "stiff_vibrations_per_cm": [1355, 1494, 1511, 3251, 3611], "bonded_neighbours_Å": {"O114": "Al110 1.82, Al100 1.97, Pt155 2.03", "O128": "H135 0.97, Al109 1.79, Al100 1.88", "H135": "O128 0.97", "H151": "O172 0.99", "Pt155": "O158 1.97, O162 2.01, O114 2.03, O176 2.03", "O172": "H151 0.99, C171 1.32", "O176": "C174 1.28, Pt155 2.03"}, "bader_charges_e": {"O114": -1.35, "O128": -1.52, "H135": 0.68, "H151": 0.69, "Pt155": 0.96, "O172": -1.21, "O176": -1.12}, "hirshfeld_charges_e": {"O114": -0.34, "O128": -0.29, "H135": 0.12, "H151": 0.14, "O172": -0.12, "O176": -0.14}, "gap_eV": {"r²SCAN+rVV10": 2.06, "HSE06-D3(BJ)": 3.16}, "dipole_e_Å": 1.51}, {"state": "the surface after the step", "is": "a minimum", "lengths_Å": {"Pt155–O114": 2.0, "H135–O128": 0.99, "O114–H135": 2.9}, "stiff_vibrations_per_cm": [3340], "bonded_neighbours_Å": {"O114": "Al110 1.83, Al100 1.92, Pt155 2.00", "O128": "H135 0.99, Al109 1.90, Al100 2.09, Pt155 2.06", "H135": "O128 0.99", "Pt155": "O158 1.97, O162 2.00, O114 2.00, O128 2.06"}, "hirshfeld_charges_e": {"O114": -0.33, "O128": -0.23, "H135": 0.12}, "gap_eV": {"r²SCAN+rVV10": 2.9, "HSE06-D3(BJ)": 3.97}, "band_edges_from_the_vacuum_eV": {"r²SCAN+rVV10": {"highest_filled": -4.62, "lowest_empty": -1.71}, "HSE06-D3(BJ)": {"highest_filled": -5.35, "lowest_empty": -1.37}}, "dipole_e_Å": 1.04, "other_bonds_since_the_reactants": "O128–Pt155 formed"}, {"state": "the leaving gas", "is": "a molecule of C₅H₈O₂", "lengths_Å": {"H151–O172": 1.04}, "stiff_vibrations_per_cm": [1328, 1544, 1636, 2463], "bonded_neighbours_Å": {"H151": "O172 1.04", "O172": "H151 1.04, C171 1.31", "O176": "C174 1.26"}, "bader_charges_e": {"H151": 0.68, "O172": -1.23, "O176": -1.19}, "hirshfeld_charges_e": {"H151": 0.11, "O172": -0.17, "O176": -0.23}, "homo_lumo_gap_eV": {"r²SCAN+rVV10": 4.01, "HSE06-D3(BJ)": 4.87}}]}, "structures": {"about": "Positions in Å of the reacting groups and the atoms that hold them, with the vacuum along +z. The slab is periodic in its plane, so two bonded atoms may be printed a cell apart. The minima and saddles are r²SCAN+rVV10's.", "the path's start": "Al100 1.79 5.18 11.40; Al109 3.59 3.11 11.69; Al110 2.69 7.78 11.72; O114 1.55 6.67 12.60; O128 3.17 4.61 12.63; H135 1.80 6.51 13.51; H151 2.71 4.30 13.42; Pt155 -0.11 5.36 15.66; C156 -1.61 9.33 15.71; C157 -1.57 7.83 15.68; O158 -0.39 7.33 15.65; C159 -2.78 7.13 15.68; C160 -2.95 5.74 15.67; C161 -4.34 5.16 15.68; O162 -2.02 4.86 15.66; H163 -1.93 9.73 14.73; H164 -2.32 9.68 16.46; H165 -0.62 9.73 15.93; H166 -3.68 7.73 15.70; H167 -4.52 4.71 16.66; H168 -4.43 4.37 14.93; H169 -5.10 5.92 15.49; C170 4.14 5.45 15.76; C171 2.74 4.93 15.75; O172 1.83 5.83 15.67; C173 2.53 3.54 15.75; C174 1.31 2.86 15.69; C175 1.27 1.36 15.67; O176 0.15 3.40 15.67; H177 4.16 6.45 16.20; H178 4.81 4.79 16.31; H179 4.51 5.52 14.73; H180 3.42 2.92 15.80; H181 0.59 1.06 14.87; H182 0.85 1.00 16.61; H183 2.26 0.93 15.54", "saddle 1": "Al100 1.79 5.16 11.39; Al109 3.60 3.10 11.69; Al110 2.69 7.81 11.73; O114 1.69 6.67 12.83; O128 3.20 4.62 12.60; H135 2.44 6.35 13.35; H151 2.87 4.35 13.47; Pt155 0.76 6.74 15.15; C156 -0.43 10.78 15.72; C157 -0.34 9.30 15.93; O158 0.50 8.71 15.14; C159 -1.15 8.68 16.88; C160 -1.21 7.31 17.15; C161 -2.13 6.79 18.22; O162 -0.54 6.39 16.58; H163 -0.92 10.98 14.77; H164 -0.99 11.26 16.52; H165 0.58 11.21 15.67; H166 -1.79 9.32 17.46; H167 -1.55 6.30 19.00; H168 -2.80 6.04 17.79; H169 -2.72 7.59 18.67; C170 5.35 5.82 15.84; C171 3.87 5.70 15.58; O172 3.28 6.69 15.09; C173 3.26 4.44 15.84; C174 1.95 4.04 15.63; C175 1.56 2.61 15.85; O176 0.95 4.75 15.20; H177 5.59 6.85 16.12; H178 5.70 5.12 16.59; H179 5.87 5.61 14.89; H180 3.92 3.67 16.23; H181 1.06 2.23 14.95; H182 0.83 2.56 16.67; H183 2.41 1.97 16.10", "saddle 2": "Al100 1.69 5.19 11.30; Al109 3.62 3.11 11.68; Al110 2.71 7.76 11.78; O114 1.81 6.51 12.77; O128 3.29 4.61 12.78; H135 2.95 5.63 12.85; H151 2.81 4.28 13.59; Pt155 1.46 6.40 14.84; C156 -0.23 10.21 15.73; C157 0.28 8.81 15.94; O158 0.71 8.24 14.87; C159 0.30 8.27 17.22; C160 0.76 7.00 17.58; C161 0.71 6.55 19.01; O162 1.23 6.12 16.78; H163 -0.83 10.28 14.83; H164 -0.81 10.55 16.59; H165 0.62 10.89 15.62; H166 -0.09 8.89 18.02; H167 1.71 6.25 19.33; H168 0.06 5.67 19.09; H169 0.34 7.33 19.67; C170 6.36 5.45 15.86; C171 4.87 5.44 15.64; O172 4.33 6.40 15.08; C173 4.16 4.26 16.08; C174 2.87 3.87 15.79; C175 2.31 2.61 16.36; O176 2.03 4.45 14.96; H177 6.73 6.47 15.81; H178 6.64 4.97 16.81; H179 6.81 4.88 15.04; H180 4.72 3.57 16.70; H181 1.86 2.02 15.55; H182 1.49 2.87 17.04; H183 3.05 2.01 16.89", "saddle 3": "Al100 1.76 5.20 11.45; Al109 3.61 3.10 11.68; Al110 2.63 7.75 11.81; O114 1.55 6.63 12.73; O128 3.34 4.64 12.68; H135 4.02 5.33 12.49; H151 3.78 4.38 13.91; Pt155 1.26 6.51 14.75; C156 -0.59 10.21 15.66; C157 -0.02 8.85 15.89; O158 0.55 8.35 14.85; C159 -0.11 8.26 17.15; C160 0.42 7.01 17.50; C161 0.30 6.51 18.92; O162 1.01 6.21 16.71; H163 -1.19 10.24 14.75; H164 -1.19 10.54 16.51; H165 0.23 10.93 15.53; H166 -0.60 8.83 17.92; H167 1.27 6.17 19.26; H168 -0.38 5.66 18.94; H169 -0.08 7.28 19.59; C170 5.36 2.72 16.42; C171 4.19 3.26 15.67; O172 4.52 4.12 14.75; C173 2.89 2.89 15.97; C174 1.78 3.67 15.55; C175 0.38 3.27 15.86; O176 2.05 4.70 14.86; H177 5.85 3.54 16.94; H178 5.07 1.96 17.15; H179 6.09 2.30 15.72; H180 2.72 2.07 16.67; H181 0.07 2.55 15.09; H182 -0.28 4.14 15.82; H183 0.30 2.78 16.83", "the path's end": "Al100 1.80 5.20 11.46; Al109 3.58 3.12 11.69; Al110 2.65 7.77 11.77; O114 1.59 6.67 12.75; O128 3.19 4.62 12.58; H135 3.91 5.27 12.64; H151 5.23 6.00 15.13; Pt155 1.85 6.64 14.76; C156 -1.45 9.17 15.63; C157 -0.25 8.31 15.86; O158 0.24 7.78 14.80; C159 0.23 8.12 17.16; C160 1.31 7.32 17.55; C161 1.65 7.18 19.00; O162 2.06 6.65 16.77; H163 -2.33 8.53 15.47; H164 -1.65 9.80 16.49; H165 -1.34 9.78 14.73; H166 -0.30 8.64 17.95; H167 2.73 7.30 19.14; H168 1.39 6.17 19.34; H169 1.12 7.91 19.62; C170 7.31 3.75 16.02; C171 6.01 4.41 15.74; O172 6.12 5.70 15.44; C173 4.81 3.75 15.72; C174 3.57 4.36 15.37; C175 2.32 3.57 15.44; O176 3.56 5.57 14.99; H177 7.96 4.42 16.59; H178 7.17 2.81 16.54; H179 7.80 3.54 15.06; H180 4.81 2.70 15.99; H181 1.98 3.39 14.41; H182 1.55 4.15 15.95; H183 2.48 2.62 15.95"}, "run_times": ["search for the step's paths with the learned potential PET-MAD and D3(BJ) (183 atoms): 11,483 s on 16 vCPUs (AMD EPYC).", "first guesses at the step's saddles with the learned potential PET-MAD and D3(BJ) (183 atoms): 766 s on 16 vCPUs (AMD EPYC).", "searches for saddles and their ends with a learned potential, and not DFT, 3 runs (183 atoms): 53 to 622 s each on one shared H100.", "turning groups about their bonds, with no energies: 5 s on 4 vCPUs (AMD EPYC).", "relaxations with a learned potential, and not DFT, 2 runs (168 to 183 atoms): 53 to 79 s each on one shared H100.", "checks of the proposed structures with the learned potential PET-MAD and D3(BJ), 2 runs (183 atoms): 105 to 777 s each on 8 vCPUs (AMD EPYC).", "r²SCAN+rVV10 relaxation in VASP, with the learned potential PET-MAD choosing the steps, 11 runs (154 to 183 atoms): 770 to 2,555 s each on 32 vCPUs (AMD EPYC, Intel Xeon).", "r²SCAN+rVV10 single point in VASP, after a rough start in RPBE, 18 runs (154 to 183 atoms): 371 to 1,993 s each on 32 vCPUs (AMD EPYC, Intel Xeon).", "r²SCAN+rVV10 relaxation of a molecule in VASP, with the learned potential PET-MAD choosing the steps, 6 runs (15 to 29 atoms): 302 to 3,728 s each on 8 vCPUs (AMD EPYC).", "r²SCAN+rVV10 single point of a molecule in VASP, after a rough start in RPBE, 3 runs (15 to 29 atoms): 179 to 1,088 s each on 8 vCPUs (AMD EPYC).", "r²SCAN+rVV10 search for saddles and their ends in VASP, with the learned potential PET-MAD choosing the steps, 3 runs (183 atoms): 17,207 to 36,517 s each on 32 vCPUs (AMD EPYC, Intel Xeon).", "search for the lowest product with the learned potential PET-MAD and D3(BJ) (183 atoms): 515 s on 16 vCPUs (Intel Xeon).", "relaxations with the learned potential PET-MAD and D3(BJ) (168 atoms): 212 s on 16 vCPUs (AMD EPYC).", "rev-vdW-DF2 single point of a molecule in VASP, after a rough start in RPBE, 2 runs (15 to 29 atoms): 241 to 1,937 s each on 8 vCPUs (AMD EPYC, Intel Xeon).", "RPBE single point of a molecule in VASP, after a rough start in RPBE, 2 runs (15 to 29 atoms): 253 to 640 s each on 8 vCPUs (AMD EPYC, Intel Xeon).", "HSE06-D3(BJ) single point of a molecule in VASP, after a rough start in RPBE, 2 runs (15 to 29 atoms): 90 to 3,852 s each on 8 vCPUs (AMD EPYC).", "rev-vdW-DF2 single point in VASP, after a rough start in RPBE, 8 runs (154 to 183 atoms): 317 to 1,201 s each on 16 vCPUs (AMD EPYC, Intel Xeon).", "RPBE single point in VASP, after a rough start in RPBE, 8 runs (154 to 183 atoms): 256 to 919 s each on 16 vCPUs (AMD EPYC, Intel Xeon).", "HSE06-D3(BJ) single point in VASP, after a rough start in RPBE, 8 runs (154 to 183 atoms): 426 to 5,476 s each on 32 vCPUs (AMD EPYC, Intel Xeon).", "r²SCAN+rVV10 force constants by finite differences in VASP, 8 runs (154 to 183 atoms): 3,928 to 11,538 s each on 32 vCPUs (AMD EPYC, Intel Xeon).", "r²SCAN+rVV10 force constants by finite differences in VASP, 2 runs (15 to 29 atoms): 1,687 to 5,336 s each on 8 vCPUs (Intel Xeon)."]}